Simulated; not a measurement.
{"formula": "Na4NpO4(OH)3·2H2O", "space_group": "P-1", "property": "refractive index and optical absorption", "method": {"name": "r²SCAN by independent particles, moved to HSE06's gap, without excitons, local fields, phonons or spin–orbit coupling", "program": "dft", "known_error": "In our tests on 54 crystals with direct gaps over 1.2 eV, it missed the refractive index measured below the gap by 3% on average, while Abbe numbers were about a quarter too high, and absorption near the edge was often only half the measured."}, "notes": ["The onsets share the error of HSE06's gap. In our three tests on gaps that end in an empty f level, HSE06 without spin–orbit coupling lay 0 to 1.1 eV above the measured optical gap.", "Coordinates of k are in the reciprocal axes of the conventional cell.", "The remaining notes are on the crystal's structure and ground state.", "Where empty 5f levels set the gap, that in r²SCAN can be far narrower than a hybrid functional's, and we haven't tested it against measurement.", "With spin–orbit coupling a gap in r²SCAN is usually too narrow, so it needn't be nearer the real one than the gap without."], "caution": "Some of these results are doubtful; see the notes after them.", "values": {"refractive_index_at_long_wavelengths": 1.65, "electronic_permittivity": 2.71, "refractive_index_at_589_nm": 1.67, "refractive_index_at_589_nm_by_polarisation": {"at 28° from c": 1.56, "at 57° from b": 1.72, "at 28° from a": 1.73}, "birefringence_at_long_wavelengths": 0.154, "birefringence_at_589_nm": 0.168, "abbe_number": 30, "onset_of_direct_absorption_at_1_per_μm_eV": 4.38, "onset_above_band_gap_eV": 0.79, "onset_of_direct_absorption_at_10_per_μm_eV": 4.73, "direct_absorption_at_589_nm_per_μm": 0, "efficiency_of_an_ideal_solar_cell_0.5_μm_thick_by_direct_absorption_percent": 0.2}, "structure": {"cell": {"a": 5.928, "b": 8.036, "c": 10.856, "alpha": 104.14, "beta": 101.1, "gamma": 106.84}, "sites": [["Na", "2i", 0.0256, 0.2208, 0.0933], ["Na", "2i", 0.1124, 0.3536, 0.4235], ["Na", "2i", 0.2895, 0.0331, 0.5843], ["Na", "2i", 0.4461, 0.1589, 0.9243], ["Np", "2i", 0.1353, 0.9136, 0.2485], ["O", "2i", 0.0178, 0.1984, 0.5958], ["O", "2i", 0.0779, 0.9469, 0.7473], ["O", "2i", 0.1112, 0.2741, 0.8964], ["O", "2i", 0.25, 0.5791, 0.6367], ["O", "2i", 0.2561, 0.6343, 0.8827], ["O", "2i", 0.2905, 0.0361, 0.0924], ["O", "2i", 0.3181, 0.4511, 0.2787], ["O", "2i", 0.3533, 0.7806, 0.24], ["O", "2i", 0.3794, 0.1035, 0.3929], ["H", "2i", 0.093, 0.331, 0.629], ["H", "2i", 0.2087, 0.5119, 0.8916], ["H", "2i", 0.2528, 0.6142, 0.7858], ["H", "2i", 0.3517, 0.6859, 0.6213], ["H", "2i", 0.3308, 0.5694, 0.266], ["H", "2i", 0.428, 0.1472, 0.1441], ["H", "2i", 0.4904, 0.4546, 0.3095]], "relaxed_in": "r²SCAN", "starting_structure": "a measured one from the Crystallography Open Database"}, "ground_state": {"method": "r²SCAN", "program": "dft", "energy_above_hull_meV_per_atom": 1, "magnetic_order": "none"}, "notes_on_the_results": {"notes": ["Every transition is moved up by 1.87 eV, which makes the least direct gap 3.59 eV, as in HSE06. That is also its band gap, to within 0.02 eV.", "The transition across r²SCAN's least direct gap, at the zone-boundary point k = (0, 0, 0.5), is forbidden or nearly so: its Kane energy 2|p|²/m is under 0.01 eV. No transition at that point up to 3.0 eV higher has a mean Kane energy of 1 eV.", "Direct absorption that is under 1 per μm, but can still matter in a thick piece, begins at the least direct gap of 3.59 eV.", "Some polarisation reaches 1 per μm at 4.20 eV, and at 4.52 eV all of them do, a spread of 0.32 eV. The first polarisation lies at 4° from c and the last at 52° from c, 53° apart. In between, the strongest absorption falls back to 0.52 per μm, at 4.29 eV.", "Up to 11 eV, the mean ε₂, smoothed, has 6 peaks, of which the lowest in energy and the most prominent are 2.4 at 4.9 eV, 2.2 at 7.6 eV, 2.6 at 9.2 eV and 2.8 at 10.3 eV.", "The shift exceeds the gap that it corrects, so the strength of the absorption near the edge is uncertain. With an empty 5f shell, the real absorption can begin far under HSE06's gap. UO₃'s begins about 1 eV under it (Wei et al., Chem. Sci. 16, 6744, 2025), and uranyl salts absorb from 2.5 eV (Skrodzki et al., Sci. Rep. 8, 11629, 2018), though our HSE06 gives UO₂F₂ a gap of 5.0 eV. If p, d or f levels of Np form a band edge, spin–orbit coupling mixes them, which can brighten a weak or forbidden transition, though not one that parity forbids, and can shrink the spread between polarisations. r²SCAN misplaces the f levels of Np, so the transitions from or to them are unreliable.", "Spin–orbit coupling, which is left out, narrows the least direct gap by 0.29 eV, and may move the onsets by as much."]}, "run_times": {"this_property": ["HSE06 single point with band energies (42 atoms, 24 k-points, bands at 7 k-points): 3.9 min on 32 vCPUs (AMD EPYC).", "r²SCAN single point with independent-particle optics, 2 runs (42 atoms, 48 k-points): 27 s (1 k-point for the optics, 80 empty bands) and 7.9 min (132 empty bands) on 16 vCPUs (AMD EPYC).", "Together these used 4.3 vCPU-hours."]}}